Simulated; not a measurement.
{"title": "Selective deposition: Ru(tmm)(CO)₃ [tricarbonyl(trimethylenemethane)ruthenium] on a layer of the inhibitor SiMe₃(NMe₂) [(dimethylamino)trimethylsilane] on bare tetragonal W₂N(001), of the β-Mo₂N type", "layer": {"each_molecule_binds_by": "SiMe₃(NMe₂) → SiC₅H₁₄N* + ½ H₂", "molecules_in_the_full_cell": 3, "molecules_per_nm2": 2.0, "note": "The layer is taken as given here, whether or not it would form and last at a process's temperature."}, "notation": "A star marks what is bound to the surface, and an inhibitor's group is written as its formula in square brackets.", "series": [{"series": "Selective deposition: Ru(tmm)(CO)₃ [tricarbonyl(trimethylenemethane)ruthenium] on a layer of SiMe₃(NMe₂) [(dimethylamino)trimethylsilane] on each surface", "what_changes": "the surface"}, {"series": "Selective deposition: each precursor on a layer of SiMe₃(NMe₂) [(dimethylamino)trimethylsilane] on bare tetragonal W₂N(001), of the β-Mo₂N type", "what_changes": "the precursor"}, {"series": "Selective deposition: Ru(tmm)(CO)₃ [tricarbonyl(trimethylenemethane)ruthenium] on a layer of each inhibitor on bare tetragonal W₂N(001), of the β-Mo₂N type", "what_changes": "the inhibitor"}], "method": {"slab": "The slab was cut from the bulk crystal, with 4 atomic layers. The lowest 2 are held at the bulk's places. The best arrangements from annealing with the learned potential PET-MAD-S were at most 0.01 eV lower in DFT. Learned potentials proposed the layer's packing. For this record DFT relaxed all but the 48 held atoms of the slab's 159 (W₆₄Si₃C₁₅H₄₂N₃₅), in a periodic cell of 12.10 by 12.10 Å at 90° (1.46 nm²) that is 27.5 Å high. Those atoms and that height are the full layer's.", "dft": "Plane-wave PAW DFT, with a cutoff of 540 eV (around which the plane waves fade out), a 2×2 mesh of k-points shifted from Γ by 0.5 and 0.5 of a step, Gaussian smearing of 0.2 eV and a dipole correction. Each gas is one molecule in a box, at the same cutoff. Structures were converged on r²SCAN+rVV10's own forces, to 0.05 eV/Å, or at worst 0.1, unless a doubt says otherwise, by our optimiser, in which a learned potential only chooses the next point. Each energy is then a single point with a search for lower electronic states, magnetic ones included. The values in optB88-vdW and rev-vdW-DF2 are such single points on r²SCAN+rVV10's structures, and not those methods' own minima or saddles.", "search": "The structures were proposed by the potential PET-MAD (PET-MAD-S 1.6, learned from r²SCAN without spin), with D3(BJ) added. For binding, the whole precursor was dropped on the layer from up to 32 starts, and the lowest were briefly annealed with the layer. A reaction's own start counts as bound too, unless the potential's way in to it has a hump that would hinder it. A lower start behind such a hump is noted, or listed as a reaction if it binds by over 1.8 eV. Each search's energies count from the lowest, in DFT, of a few forms of the layer alone, among them any lower one that it had itself made. These reactions were searched, unless a note says otherwise: the sort that is fastest on the clean face and up to two others, at the roomiest places that the layer leaves, and the likeliest of a few sorts of attack on the inhibitor. For each, the precursor was lowered into the layer from up to 32 starts, held with its bonds half made, and annealed. The lowest structures were climbed to saddles, or scanned along those bonds. Where the top was low, the precursor was also drawn back out by stages, to look for a higher point on its way in. DFT then converged the best path's top and its products, but didn't follow the path between them. A saddle has a negative curvature in DFT along the reacting bonds, and may have soft unstable motions besides. Where none was reached, the top is a structure that springs held, without the springs' energy, which can lie above or below the true saddle. Where the way in has a top too, the values are for the one whose free energy at 500 K is estimated to be higher, and each rate takes whichever is higher by its own method and temperature. A second learned potential also annealed some of the best structures, and its structure is used where DFT found that clearly lower. A lower pose or path, or another reaction altogether, may exist.", "warnings": "The optimiser's points go through the program's interface for dynamics, which can warn of a trajectory's energy whenever the search jumps to an unrelated structure. A real change of electronic state at a given structure shows against its single point, and is then listed as a doubt.", "states": "All of these are r²SCAN+rVV10's, unless a key names another method. An atom's number is its place in the cell, and a bonded neighbour is any atom within about 1.3 times the sum of the covalent radii, which at a saddle can be a mere contact. Energies count from the surface before the step, with any arriving gas far away. Atoms' moments are Hirshfeld's. The dipole is the whole cell's, and is positive where its positive end is on top. The room above a site is the mean distance to the inhibitors' nearest heavy atom from points 1.5, 3 and 4.5 Å above it, each counted up to 6 Å. Positions are those of the precursor and the atoms that hold it, with the vacuum along +z.", "rates": "Rates are by transition-state theory, from each named method's energies on r²SCAN+rVV10's structures, with a value for each temperature. The spread is the range of the methods' logarithms. rev-vdW-DF2 and optB88-vdW are close kin, so their agreement shows little. Gases are ideal, with their translation, rigid rotation, symmetry number and spin. Estimated vibrations come from a rule of ours, which turns a gas's rigid motions into soft vibrations and is fitted to calculated ones, so their prefactors are only typical ones. On 919 calculated states, most of them outside that fit, it misses the free energy's thermal part by 12% on average (about 13-fold in a rate at 280 °C), and by far more with bulky ligands, so it's shifted to match a like calculated state where there is one. For a bulky precursor that is bonded or reacting on an insulator's layer, that shift instead comes from fits of ours to how tightly its structure is held, made on about 4,000 calculated states. With each face left out in turn, they miss those states' thermal part by 5% on average (about threefold in a rate at 250 °C). They're less sure in the most crowded states, and at a top that is no saddle. On a conductor's layer the same fits are used, and are less sure, since they were made on insulators. They're corrected there by half of their mean miss on the clean face, for that precursor or else for others. Every site is taken to cover 0.2 nm², to match the calculated one, to ignore its neighbours and to trap each molecule that strikes it while it's empty. Desorption follows from that by detailed balance. “At once” marks a constant over kT/h, about 10¹³ s⁻¹, where this theory fails and no spread is given. A reaction's rate is how fast an unreacted site is converted for good, if that were its only reaction. A product can fall back until its by-product leaves, or until a further step uses it up, which is assumed to take a second. Only the time that a site spends unreacted is counted, so a rate can exceed that step's. An H atom that splits off an arriving molecule on a metal is assumed not to return. The rate includes the wait for a molecule, so it can't exceed the collisions, and methods that all reach that limit may still differ on the barrier. Tunnelling, other conformers and a weakly bound molecule's free gliding are left out, so the spread isn't the whole error. These are single steps on an ideal face, and not rates of growth."}, "known_errors": ["This method's transition states missed our check against measurements: r²SCAN+rVV10 put 18 of 19, mostly of small molecules on silicon and metals, lower against the gas than experiments do, and was off by 0.38 eV on average (76% of their mean size, or 3.7 decades in a rate at 250 °C), and rev-vdW-DF2 by 0.30 eV (59%). A second check judged r²SCAN+rVV10's mean errors by pass marks that we fixed beforehand. Its measurements are mostly of small molecules, and its desorptions mostly of weakly bound ones, near 200 K. The 55 free-energy barriers to desorption from metals were 22% off, mostly too high, which passes, but is no better than guessing one value for all (rev-vdW-DF2 was 30% off, mostly too low, and misses). Without Au and Ag r²SCAN+rVV10's error is 32%, which would miss. The 31 on bare oxides and graphite were 18% off, which passes (rev-vdW-DF2 was 29% off, and misses). The 20 prefactors of desorption were 1.5 decades off, mostly too high, which only just passes, but is no better than guessing one value for all. The 16 free-energy barriers to a first reaction on metals were 26% off, mostly too low, which misses (rev-vdW-DF2 was 26% off, mostly too low, and misses). The 14 free-energy barriers to a layer's decomposition on metals were 51% off, mostly too high, which misses, and is no better than guessing one value for all (rev-vdW-DF2 was 50% off, and misses). The worst was four times too high, in a perfect layer that left its fragments no free site, and 3 more layers gave no value. The 10 chances that a precursor reacts at a collision were 4.2 decades off, too high in 8, which misses, and is no better than guessing one value for all (rev-vdW-DF2 was 4.0 decades off, too high in 8, and misses). About half of those references are our estimates from the dose that saturates a face, whereas the calculation is for its best site. The 12 chances that H₂ or CH₄ reacts at a collision with a metal were 1.6 decades off, too high in 12, which passes (rev-vdW-DF2 was 1.0 decades off, too high in 10, and passes). The 43 full layers' densities were 27% off, which misses. On metals the outcome was right for 42 of 43 molecules that react on heating, and 18 of 27 that leave whole, which misses. Another 5 of its slowest cases hadn't ended. No rate was checked for a precursor of Mo, Ru or Hf, on a native oxide, or for any precursor on a layer.", "The layer is one packing in a small periodic cell, on an ideal slab, and a missing molecule repeats in every cell. A real layer has a range of gaps, and boundaries and dirt, and can spread aside to make room. A co-reactant can also change it, as by hydrolysing a silane's remaining ligands. So these numbers don't say whether a real film grows. No barrier in a layer has been checked against a measurement.", "Forty cases on layers were searched again, from another seed and with twice the effort. In r²SCAN+rVV10, 76 bound states moved by 0.06 eV on average (5% of the binding), and three were lower by 0.2 to 0.9 eV. 126 reactions' tops moved by 0.15 eV (13% of their mean distance from the gas's level): 12 were lower by 0.2 to 1.3 eV, and 14 higher by 0.2 to 1.0. So the fastest rate at 250 °C moved over a hundredfold on 17 of 75 faces. Both searches share their potentials and their rules for sites, and can miss the same path.", "Outside the rates, energies are electronic ones, extrapolated to no smearing, with no zero-point, thermal or entropy terms and no spin–orbit coupling. They hold for this slab and coverage, and the slab's size wasn't varied for this case.", "These are calculated steps on ideal slabs, and no forecast of whether or where a film grows, even where the methods agree. A rule that we built on such steps called 22 of 50 published cases of selective deposition rightly (44%), where always saying “no selectivity” gets 25.", "The W₂N(001) slab isn't in its lowest form. The values here count from the slab as it was prepared, unless they say otherwise."], "doubts": ["This ordered crystal is a model of the cubic phase, whose N atoms are disordered."], "on_the_full_layer": {"doubts": ["Some of these results are doubtful; see the notes after them."], "the_layer_alone": {"room_above_the_roomiest_site_Å": 3.5, "moments_muB": {"cell": 0.17}, "work_function_eV": 2.54, "cell's_moment_by_method_muB": {"r²SCAN+rVV10": 0.2, "rev-vdW-DF2": 0.0, "optB88-vdW": 0.0}, "dipole_e_Å": 1.5}, "binding": {"doubts": ["Some of these results are doubtful; see the notes after them."], "value": {"quantity": "adsorption energy of the whole precursor, which is negative where it binds", "eV": {"r²SCAN+rVV10": -0.98, "optB88-vdW": -1.03, "rev-vdW-DF2": -0.76}, "agreement": "The slab's 3 methods with dispersion agree on the sign, and span 0.27 eV, or 28% of r²SCAN+rVV10's value."}, "held_by": "bonding of its O to the face's W", "shortest_distances_Å": {"its O to the face's W": 2.16}, "height_of_its_Ru_above_the_undisturbed_layer's_highest_heavy_atom_Å": 0.4, "bader_charge_of_the_bound_molecule_e": -0.3, "notes": ["In optB88-vdW the atoms' moments differ much from r²SCAN+rVV10's in the bound precursor and the layer alone.", "In rev-vdW-DF2 the atoms' moments differ much from r²SCAN+rVV10's in the bound precursor and the layer alone."], "notes_on_the_results": {"doubts": ["The whole precursor also has a lower state between the inhibitors. In r²SCAN+rVV10 it lies at -1.33 eV from the gas, and a held structure on that way in at -0.14. The rates don't wait in it, and so may be too high where it's cool.", "The program warned of the electronic state or energy of the bound precursor (unconfirmed state)."]}}, "reactions": [{"sort": "scission of one of its C–H bonds on the face's metal atoms", "equation": "Ru(tmm)(CO)₃ → C₇H₅O₃Ru* + H*, by C–H scission, on the face's metal atoms"}], "not_searched": ["No further reaction was searched, since in the learned potential the precursor reacts freely with the face itself."], "rates": {"celsius": [150, 250, 350], "gas_pressure_Pa": 10, "log10_collisions_with_a_site_per_second": [4.2, 4.2, 4.1], "the_whole_molecule": {"vibrations": "estimated", "entropy_of_adsorption_J_per_mol_K_at_250_C_and_1_bar": -195, "desorption": {"log10_prefactor_per_second_at_250_C": 18.2, "arrhenius_activation_energy_eV_at_250_C": {"r²SCAN+rVV10": 0.98, "rev-vdW-DF2": 0.76, "optB88-vdW": 1.03}, "log10_rate_constant_per_second": {"r²SCAN+rVV10": [6.4, 8.7, 10.2], "rev-vdW-DF2": [9.1, 10.9, 12.0], "optB88-vdW": [5.9, 8.2, 9.8], "spread": [3.2, 2.7, 2.2]}}, "log10_share_of_sites_taken_if_it_did_not_react": {"r²SCAN+rVV10": [-2.2, -4.5, -6.1], "rev-vdW-DF2": [-4.9, -6.7, -7.9], "optB88-vdW": [-1.7, -4.1, -5.7], "spread": [3.2, 2.6, 2.2]}}, "reactions": [{"equation": "Ru(tmm)(CO)₃ → C₇H₅O₃Ru* + H*, by C–H scission, on the face's metal atoms"}]}, "notes_on_the_results": {"doubts": ["The program warned of the electronic state or energy of the layer alone (unconfirmed state)."]}}, "on_the_layer_with_one_molecule_missing": {"doubts": ["Some of these results are doubtful; see the notes after them."], "the_layer_alone": {"room_above_the_roomiest_site_Å": 3.8, "moments_muB": {"cell": 0.4}, "work_function_eV": 2.75, "dipole_e_Å": 1.33}, "binding": {"doubts": ["Some of these results are doubtful; see the notes after them."], "value": {"quantity": "adsorption energy of the whole precursor, which is negative where it binds", "eV": {"r²SCAN+rVV10": -3.52, "optB88-vdW": -3.03, "rev-vdW-DF2": -2.88}, "agreement": "The slab's 3 methods with dispersion agree on the sign, and span 0.64 eV, or 18% of r²SCAN+rVV10's value."}, "held_by": "bonding of its C to the face's W, bonding of its O to the face's W and bonding of its Ru to the face's W", "shortest_distances_Å": {"its O to the face's W": 2.1, "its C to the face's W": 2.09}, "height_of_its_Ru_above_the_undisturbed_layer's_highest_heavy_atom_Å": -2.6, "bader_charge_of_the_bound_molecule_e": -1.94, "notes": ["In optB88-vdW the atoms' moments differ much from r²SCAN+rVV10's in the bound precursor and the layer alone.", "In rev-vdW-DF2 the atoms' moments differ much from r²SCAN+rVV10's in the bound precursor and the layer alone."], "notes_on_the_results": {"doubts": ["The program warned of the electronic state or energy of the bound precursor (unconfirmed state)."]}}, "reactions": [{"sort": "scission of one of its C–H bonds on the face's metal atoms", "equation": "Ru(tmm)(CO)₃ → C₇H₅O₃Ru* + H*, by C–H scission, on the face's metal atoms"}], "not_searched": ["No further reaction was searched, since in the learned potential the precursor reacts freely with the face itself."], "note_on_the_rates": "The bound precursor hardly leaves at these temperatures, so its metal is taken up however slowly it then reacts.", "rates": {"celsius": [150, 250, 350], "gas_pressure_Pa": 10, "log10_collisions_with_a_site_per_second": [4.2, 4.2, 4.1], "the_whole_molecule": {"vibrations": "estimated", "entropy_of_adsorption_J_per_mol_K_at_250_C_and_1_bar": -233, "desorption": {"log10_prefactor_per_second_at_250_C": 20.1, "arrhenius_activation_energy_eV_at_250_C": {"r²SCAN+rVV10": 3.51, "rev-vdW-DF2": 2.86, "optB88-vdW": 3.01}, "log10_rate_constant_per_second": {"r²SCAN+rVV10": [-21.6, -13.6, -8.2], "rev-vdW-DF2": [-14.0, -7.4, -3.0], "optB88-vdW": [-15.7, -8.8, -4.2], "spread": [7.6, 6.2, 5.2]}}, "log10_share_of_sites_taken_if_it_did_not_react": {"r²SCAN+rVV10": [0.0, 0.0, 0.0], "rev-vdW-DF2": [0.0, 0.0, 0.0], "optB88-vdW": [0.0, 0.0, 0.0], "spread": [0.0, 0.0, 0.0]}}, "reactions": [{"equation": "Ru(tmm)(CO)₃ → C₇H₅O₃Ru* + H*, by C–H scission, on the face's metal atoms"}]}, "notes_on_the_results": {"doubts": ["The program warned of the electronic state or energy of the layer alone (unconfirmed state)."]}}, "run_times": ["annealing of the layer with the learned potential PET-MAD and D3(BJ), 2 runs (138 to 159 atoms): 349 to 535 s each on 16 vCPUs (AMD EPYC).", "search for the precursor's poses on the layer with the learned potential PET-MAD and D3(BJ), 2 runs (155 to 176 atoms): 1,017 to 1,205 s each on 16 vCPUs (AMD EPYC).", "search for the precursor's reaction in the layer with the learned potential PET-MAD and D3(BJ), 2 runs (155 to 176 atoms): 3,032 to 3,047 s each on 16 vCPUs (AMD EPYC).", "r²SCAN+rVV10 relaxation of a molecule in the DFT code, with the learned potential PET-MAD choosing the steps (17 atoms): 42 s on 8 vCPUs (AMD EPYC).", "r²SCAN+rVV10 single point of a molecule in the DFT code, with a search for lower electronic states (17 atoms): 45 s on 8 vCPUs (AMD EPYC).", "r²SCAN+rVV10 relaxation, with the learned potential PET-MAD choosing the steps, 5 runs (176 atoms): 1,336 to 5,129 s each on 32 vCPUs (AMD EPYC, Intel Xeon).", "anneals by molecular dynamics, and relaxations with a learned potential, and not DFT, 6 runs (155 to 176 atoms): 128 to 184 s each on one shared H100.", "r²SCAN+rVV10 single point, with a search for lower electronic states, 6 runs (159 to 176 atoms): 1,629 to 3,166 s each on 32 vCPUs (AMD EPYC, Intel Xeon).", "r²SCAN+rVV10 relaxation, with the learned potential PET-MAD choosing the steps, 9 runs (138 to 159 atoms): 1,342 to 4,620 s each on 16 vCPUs (AMD EPYC, Intel Xeon).", "r²SCAN+rVV10 held relaxation, with the learned potential PET-MAD choosing the steps (176 atoms): 1,687 s on 32 vCPUs (AMD EPYC).", "r²SCAN+rVV10 search for a saddle in the DFT code, with the learned potential PET-MAD choosing the steps, 2 runs (176 atoms): 2,217 to 3,241 s each on 32 vCPUs (AMD EPYC, Intel Xeon).", "rev-vdW-DF2 single point, with a search for lower electronic states, 6 runs (159 to 176 atoms): 244 to 1,216 s each on 32 vCPUs (AMD EPYC, Intel Xeon).", "optB88-vdW single point, with a search for lower electronic states, 6 runs (159 to 176 atoms): 231 to 658 s each on 32 vCPUs (AMD EPYC, Intel Xeon).", "rev-vdW-DF2 single point of a molecule in the DFT code, with a search for lower electronic states (17 atoms): 36 s on 8 vCPUs (AMD EPYC).", "optB88-vdW single point of a molecule in the DFT code, with a search for lower electronic states (17 atoms): 38 s on 8 vCPUs (AMD EPYC).", "r²SCAN+rVV10 single point, with a search for lower electronic states, 5 runs (138 to 155 atoms): 2,823 to 9,891 s each on 16 vCPUs (AMD EPYC, Intel Xeon).", "r²SCAN+rVV10 search for a saddle in the DFT code, with the learned potential PET-MAD choosing the steps (155 atoms): 4,072 s on 16 vCPUs (Intel Xeon).", "rev-vdW-DF2 single point, with a search for lower electronic states, 4 runs (138 to 155 atoms): 419 to 1,093 s each on 16 vCPUs (AMD EPYC, Intel Xeon).", "optB88-vdW single point, with a search for lower electronic states, 4 runs (138 to 155 atoms): 389 to 637 s each on 16 vCPUs (AMD EPYC, Intel Xeon)."]}